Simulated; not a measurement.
{"formula": "Zr3NbPd2", "space_group": "P4/mmm", "property": "orbital make-up of the electronic states", "method": {"name": "r²SCAN, with Löwdin's projections of the states", "program": "our DFT code", "known_error": "In our tests on 61 crystals, our DFT code and VASP agreed within 0.05 eV on a centre and 1 point on a share nine times in ten, but another choice of orbitals often changes a share by 10 to 60% of itself, and typically moves a centre by 0.1 eV, or by 0.3 for an early metal's d and 0.7 for a metal's p."}, "notes": ["Our DFT code projects the states on free atoms' orbitals, made orthogonal by Löwdin's method, and our own script averages over energy, so counts and shares are approximate.", "A shell's centre is the mean energy of the middle 80% of its filled states, over all its element's atoms, and its marks are the means around their 10% and 90% points. Its count includes its share of the bonds, so a formally empty shell has one too.", "Energies are from the Fermi level, and states are counted down to −12 eV, or −17 for Zr 4d and Nb 4d. A shell may have gaps between its marks, so its centre is a mean and needn't be a level. Weight in a distant band can pull a mark far out, and the centre too.", "Densities of states are of both spins, and are converged to about 5%, except beside narrow peaks and in dips. Those at the Fermi level are averaged over about 0.1 eV, so beside a steep edge they take in its tail.", "The rest of the states lies in shells that aren't named, such as most elements' outer s, or in no orbital, as between the atoms. Most metals' empty p shells aren't projected on, so their neighbours' counts and shares take in part of that weight."], "caution": "The crystal's structure or ground state is in some doubt; see the notes after the results.", "values": {"filled_shells": {"Zr 4d": {"electrons_per_atom": 3.0, "centre_eV": -2.01, "lower_mark_eV": -4.4, "upper_mark_eV": -0.3}, "Nb 4d": {"electrons_per_atom": 4.3, "centre_eV": -1.57, "lower_mark_eV": -3.1, "upper_mark_eV": -0.4}, "Pd 4d": {"electrons_per_atom": 9.2, "centre_eV": -3.72, "lower_mark_eV": -4.6, "upper_mark_eV": -2.2}}, "states_at_the_fermi_level_per_eV_per_atom": 0.9, "mean_states_per_eV_per_atom_in_ranges_from_the_fermi_level": {"−1.5 to 0 eV": 0.94, "−0.3 to 0 eV": 0.86, "0 to 0.3 eV": 0.95, "0 to 1.5 eV": 0.96}, "shares_at_the_fermi_level_percent": {"Zr 4d": 54, "Nb 4d": 22, "Pd 4d": 8, "the rest": 15}, "states_at_the_fermi_level_per_eV_per_atom_of_its_element": {"Zr 4d": 0.98, "Nb 4d": 1.2, "Pd 4d": 0.22}}, "structure": {"cell": {"a": 3.262, "c": 10.81}, "sites": [["Zr", "1a", 0, 0, 0], ["Zr", "2g", 0, 0, 0.3283], ["Nb", "1d", 0.5, 0.5, 0.5], ["Pd", "2h", 0.5, 0.5, 0.1722]], "relaxed_in": "r²SCAN", "starting_structure": "a calculated one from the Alexandria database"}, "ground_state": {"method": "r²SCAN", "program": "our DFT code", "energy_above_hull_meV_per_atom": 83, "magnetic_order": "ferromagnetic", "kind_of_order_is_decided_in_this_method": false}, "notes_on_the_results": {"notes": ["Within 1.5 eV of the Fermi level the density of states, per eV and atom and averaged over about 0.1 eV, is highest (1.13) at +1.10 eV. Within 1.5 eV of the Fermi level it is lowest (0.75) at −1.45 eV.", "The remaining notes are on the crystal's structure and ground state.", "The magnetic order is undecided, since the lowest states are too close to rank with confidence. DFT often gives a metal weak moments that the real one lacks, so this one's may not be real."]}, "run_times": {"this_property": ["Our DFT code, r²SCAN single point with density of states (6 atoms, 484 k-points, 2,400-point k-mesh for the density of states, spin-polarised): 32 s on 16 vCPUs (AMD EPYC)."]}}